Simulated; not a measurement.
{"formula": "La6Mg2CoRu", "space_group": "Fm-3m", "property": "Mössbauer parameters", "of": {"nucleus": "99Ru"}, "method": {"name": "r²SCAN", "program": "dft", "known_error": "These runs use's own PAW data, which differ from the ground state's."}, "notes": ["The parameters are for atoms at rest. Velocities are for the γ ray of 89.4 keV.", "The isomer shift is against Ru metal, from the density at the nucleus by a straight line that is fitted to the measured shifts of 11 sites. Four of those are complex ions, which we calculated in salts of our own choice.", "The remaining notes are on the crystal's structure and ground state.", "r²SCAN puts the magnetic metals Cr, Fe and Co too low in energy beside many of their compounds, so one that has been made can seem unstable, most of all where that element is among its competing phases."], "values": {"sites": {"Ru": {"isomer_shift_mm_per_s": 0.14, "quadrupole_coupling_mm_per_s": 0}}}, "structure": {"cell": {"a": 10.907}, "sites": [["La", "24e", 0.247, 0, 0], ["Mg", "8c", 0.25, 0.25, 0.25], ["Co", "4a", 0, 0, 0], ["Ru", "4b", 0.5, 0.5, 0.5]], "relaxed_in": "r²SCAN", "starting_structure": "a calculated one from the Alexandria database"}, "ground_state": {"method": "r²SCAN", "program": "dft", "energy_above_hull_meV_per_atom": 64, "magnetic_order": "none"}, "notes_on_the_results": {"notes": ["By Löwdin's projections in the DFT code, Ru's d orbitals hold 7.56 electrons. These counts move charge from anions to cations, so they compare only between sites with like neighbours, and to about 0.03 electron.", "The remaining notes are on the crystal's structure and ground state.", "The crystal's relaxation began in space group I4/mmm with 10 atoms in the primitive cell, and ended within 0.03 Å of the higher symmetry of space group Fm-3m."]}, "run_times": {"this_property": ["r²SCAN single point with electric field gradients (10 atoms, 11×11×11 k-mesh): 2.9 min on 4 vCPUs (Intel Xeon).", "r²SCAN single point with electric field gradients on a coarser k-mesh as a check (10 atoms, 600 k-points): 37 s on 4 vCPUs (Intel Xeon).", "r²SCAN single point (10 atoms, 7×7×7 k-mesh): 48 s on 4 vCPUs (AMD EPYC).", "Together these used 17 vCPU-minutes."]}}